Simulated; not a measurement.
{"material": "amorphous Si₀.₈La₀.₂O₁.₉ on Ge", "family": "amorphous insulators on silicon, germanium and other cubic channels", "design": {"channel": "Ge", "host": "Si", "guest": "La", "share": 0.2, "nitrogen": 0}, "what": "band alignment of amorphous Si₀.₈La₀.₂O₁.₉ and Ge(001), as the mean of 10 stacks", "method": "A stack is periodic, with two abrupt interfaces on Ge(001), and has no native oxide, interlayer, hydrogen or fixed charge. The insulator has just enough extra anions to take the electrons of the faces' cut bonds. The insulator was melted and quenched between the faces by the learned potential PET-MAD, with every mass set to 25 u, under restraints that keep the channel whole, its back bonds free of anions, the anions apart and the film unpolarised. Then r²SCAN relaxed it for up to about eight steps at one k-point, with the channel's inner planes held, and lined up the two sides by the potentials at their atoms. The insulator's edges are medians over 6 cells of the glass alone, which PET-MAD quenched and r²SCAN relaxed. They are from PBE0 with 1/ε∞ of exact exchange, in one snapshot of PET-MAD's zero-point and 300 K vibrations. The channel's edges are HSE06's at r²SCAN's lattice, with the valence edge raised as spin–orbit coupling raises r²SCAN's. The code is our DFT code, but for the channel's lattice and spin–orbit shift and the glass's ε∞, which are VASP's. The optical permittivity is from r²SCAN in VASP.", "check_against_measurements": {"summary": "This method failed its check, against internal photoemission from one group on 12 channels and photoemission from seven groups on silicon. Between channels, a change in the insulator's conduction edge over the channel's valence edge was 0.68 eV off (root mean square), where 0.5 was allowed and predicting no change gives 0.70. A change of insulator was 0.69 eV off for electrons, against 0.64, and 0.87 for holes, against 0.92. Without silica, both were about twice as far off as predicting no change. Against internal photoemission, the conduction edges of insulators other than silica lay 0.5 eV too low on silicon, on average, and 0.5 eV too high on germanium. Barriers for holes were 0.7 eV too high on average, and Al₂O₃'s and HfO₂'s on silicon 0.9 to 2.3 eV too high. Nine of the alloy channels weren't compared, SiGe among them. The channel's gap, which the barrier for electrons subtracts, is unchecked, as are the density, the permittivity and the bonds.", "properties": {}}, "caveats": ["The potential feels no long-range field, and it sets where the ions near the interface end up, and so the interface's dipole. Melting eight pairs again in r²SCAN moved their mean barriers by up to 0.7 eV, and the standard errors leave that out.", "A stack has a gap if r²SCAN gives it over 0.3 eV at its one k-point. The others are averaged in, and the mean is unsound if they are the majority.", "By our own rule, a cell is partly crystallised if its cations' strongest Bragg peak is over half a perfect crystal's. Glassy ones have 0.15 to 0.4 of it, and some lie between.", "The hybrid's gaps of these glasses can miss those of real films by about 2 eV either way. Silica's is 9.9 eV against a measured 8.9 (Afanas'ev and Stesmans, 2000)."], "percent_of_stacks_with_a_gap": 70.0, "channel_gap_ev": 0.618, "values": {"electron_barrier_ev": 4.146, "hole_barrier_ev": 3.404, "insulator_gap_ev": 8.169, "density_g_cm3": 3.149, "optical_permittivity": 2.517}, "standard_errors_of_sampling": {"electron_barrier_ev": 0.209, "hole_barrier_ev": 0.213, "insulator_gap_ev": 0.071, "density_g_cm3": 0.015, "optical_permittivity": 0.016}, "standard_deviation_between_stacks_ev": 0.653, "with_the_glass_edges_from": {"r2scan": {"electron_barrier_ev": 2.96, "hole_barrier_ev": 1.381}, "hse06": {"electron_barrier_ev": 3.435, "hole_barrier_ev": 2.18}, "dielectric_dependent_pbe0_at_rest": {"electron_barrier_ev": 4.244, "hole_barrier_ev": 3.576}}, "partly_crystallised_but_counted_with_the_rest": {"stacks": "0 of 10", "cells_of_the_glass": "0 of 6"}, "definitions": "The barrier for holes is the channel's valence edge less the insulator's, and that for electrons is the insulator's conduction edge less the channel's. By our own rule, the glass's valence edge passes over one filled level for every 20 anions, which in oxides usually puts it 0.2 to 0.7 eV under the highest, and with nitrogen can put it further. Its conduction edge passes over up to as many empty levels that are spread over fewer than ten atoms.", "run_times": ["r²SCAN and HSE06 on the channel's crystal in our DFT code (8 atoms): 44 s on 16 vCPUs (Intel Xeon).", "melt, quench and vibrations of the glass with PET-MAD, 6 runs (116 atoms): 2,178 to 2,872 s each on 4 vCPUs (AMD EPYC).", "r²SCAN relaxation of the glass in our DFT code, 6 runs (116 atoms): 149 to 492 s each on 16 vCPUs (AMD EPYC).", "levels of the glass in our DFT code, once with HSE06 and twice with dielectric-dependent PBE0, 6 runs (116 atoms): 288 to 485 s each on 16 vCPUs (AMD EPYC, Intel Xeon).", "melt and quench of the insulator on the channel with PET-MAD, 10 runs (249 atoms): 640 to 3,905 s each on 16 vCPUs (AMD EPYC, Intel Xeon).", "r²SCAN relaxation of the stack in our DFT code, 10 runs (249 atoms): 284 to 682 s each on 16 vCPUs (AMD EPYC, Intel Xeon)."]}